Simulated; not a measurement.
{"formula": "Zr2VFe5B2", "space_group": "P4/mbm", "property": "relaxed structure and formation energy", "method": {"name": "r²SCAN", "program": "dft", "known_error": "On magnetic metals in our tests, it missed measured formation enthalpies by 0.08 eV per atom and volumes by 2% on average. Its competing phases and elements may have used any of our builds. Put on one zero, their energies agreed within 0.13 meV per atom in nine of ten, but about one magnetic run in fifty ended in another state."}, "notes": ["A learned potential took the relaxation's first steps, and DFT finished it. No distortion of lower symmetry was looked for, except any that an order of spins or orbitals brings, so the crystal may be unstable against one.", "The hull is built from a list of measured and predicted phases of these elements, in the same method. Most of those were relaxed by a learned potential and then loosely by DFT, which in a few left the potential's cell as it was.", "In our tests the cohesive energies of 22 transition metals missed by 0.4 eV per atom on average, and a compound carries its elements' errors in proportion.", "The states at the Fermi level are averaged over about 0.1 eV.", "A label such as Fe1 counts that element's sites, in the structure's order.", "Our list of phases has no other structure of this formula, so none was compared.", "r²SCAN puts the magnetic metals Cr, Fe and Co too low in energy beside many of their compounds, so one that has been made can seem unstable, most of all where that element is among its competing phases. In our tests, the formation energies of CoSb, Co₂P, Zr₂Co, HfCo₂, FeGe, FeSi and Cr₃Si lay about 0.1 to 0.2 eV per atom above measured ones, but those of Pt's alloys with Cr or Fe (CrPt₃, FePt, FePt₃ and Fe₃Pt) lay about as far below.", "r²SCAN can give a metal moments that are too large, or that the real one lacks, and can choose the wrong order."], "values": {"formation_energy_eV_per_atom": -0.229, "energy_above_hull_meV_per_atom": 209, "cohesive_energy_eV_per_atom": 5.41, "band_gap_eV": 0.0, "states_at_fermi_level_per_eV_per_atom": 0.75, "unenhanced_sommerfeld_coefficient_mJ_per_K2_per_mol_of_atoms": 1.77, "density_g_per_cm3": 7.5, "volume_Å3_per_atom": 11.83, "magnetic_order": "antiferromagnetic", "kind_of_order_is_decided_in_this_method": true, "net_moment_μB_per_formula_unit": 0.0, "dimensions_of_bonding": 3, "is_polar": false, "nearest_neighbours_Å": {"Fe–B": 2.13, "V–Fe": 2.52, "Zr–B": 2.57}, "neighbours": {"Zr": "3 B (1 at 2.57 and 2 at 2.63 Å), 10 Fe (2 at 2.65, 4 at 2.77 and 4 at 2.78 Å), 2 Zr at 3.06 Å and 2 V at 3.25 Å", "V": "8 Fe at 2.52 Å, 2 V at 3.06 Å and 4 Zr at 3.25 Å", "Fe1": "4 B at 2.13 Å, 4 Fe at 2.55 Å and 4 Zr at 2.65 Å", "Fe2": "2 B at 2.15 Å (91° apart), 2 V at 2.52 Å, 4 Fe (1 at 2.55, 1 at 2.69 and 2 at 2.83 Å) and 4 Zr (2 at 2.77 and 2 at 2.78 Å)", "B": "6 Fe (2 at 2.13 and 4 at 2.15 Å) and 3 Zr (1 at 2.57 and 2 at 2.63 Å)"}, "lowest_mixture_of_other_formulas": [{"formula": "ZrFe5", "space_group": "F-43m", "share_of_atoms": 0.4, "formation_energy_eV_per_atom": -0.113, "structure_is_by_analogy": true}, {"formula": "ZrFe2", "space_group": "Fd-3m", "share_of_atoms": 0.25, "formation_energy_eV_per_atom": -0.199, "structure_is_from": "the Materials Project"}, {"formula": "VB", "space_group": "Cmcm", "share_of_atoms": 0.2, "formation_energy_eV_per_atom": -0.917, "structure_is_from": "the Materials Project"}, {"formula": "ZrB2", "space_group": "P6/mmm", "share_of_atoms": 0.15, "formation_energy_eV_per_atom": -1.063, "structure_is_from": "the Materials Project"}], "energy_above_that_mixture_meV_per_atom": 209}, "structure": {"cell": {"a": 8.8, "c": 3.055}, "sites": [["Zr", "4g", 0.1743, 0.6743, 0], ["V", "2a", 0, 0, 0], ["Fe", "2c", 0, 0.5, 0.5], ["Fe", "8j", 0.0661, 0.2178, 0.5], ["B", "4g", 0.381, 0.881, 0]], "relaxed_in": "r²SCAN", "before_relaxation": {"source": "a guess, made by putting other elements into a known structure and scaling its cell", "space_group": "P4/mbm", "cell": {"a": 8.943, "c": 2.923}, "sites": [["Zr", "4g", 0.1758, 0.6758, 0], ["V", "2a", 0, 0, 0], ["Fe", "2c", 0, 0.5, 0.5], ["Fe", "8j", 0.0703, 0.2183, 0.5], ["B", "4g", 0.379, 0.879, 0]]}}, "notes_on_the_results": {"notes": ["The formation energy is relative to ω-Zr (lower in r²SCAN than its usual form), bcc V, ferromagnetic bcc Fe and α-rhombohedral B."]}, "run_times": {"relaxation_and_ground_state": ["The learned potential PET-OMat, first guess at the structure, which DFT may not use (20 atoms): 9 s on 4 vCPUs (AMD EPYC).", "r²SCAN single point, 8 runs (20 atoms): from 18 s (144 k-points, light settings) to 65 s (144 k-points, spin-polarised, light settings) on 4 vCPUs (Intel Xeon), summing to 6.4 min.", "r²SCAN single point, 16 runs: from 12 s (20 atoms, 126 k-points, spin-polarised, light settings) to 99 s (40 atoms, 72 k-points, spin-polarised, light settings) on 16 vCPUs, summing to 10 min.", "r²SCAN relaxation, 5 runs (20 atoms): from 11 s (162 k-points, 6 steps) to 2.5 min (162 k-points, spin-polarised, 15 steps) on 16 vCPUs, summing to 6.1 min.", "r²SCAN single point, 2 runs (20 atoms, spin-polarised): 2.2 min (126 k-points, light settings) and 2.6 min (40 k-points) on 4 vCPUs (Intel Xeon).", "r²SCAN single point, 3 runs (spin-polarised, light settings): from 23 s (20 atoms, 144 k-points) to 15 min (40 atoms, 72 k-points) on 16 vCPUs, summing to 20 min.", "r²SCAN single point, with its SCF unconverged (20 atoms, 144 k-points, spin-polarised, light settings): 8.2 min on 4 vCPUs (Intel Xeon).", "r²SCAN relaxation, with its SCF unconverged (40 atoms, 90 k-points, spin-polarised): 10 min on 16 vCPUs (Intel Xeon).", "r²SCAN relaxation (40 atoms, 90 k-points, spin-polarised, 4 steps): 64 min on 32 vCPUs (Intel Xeon).", "r²SCAN single point with band energies (20 atoms, 352 k-points, bands at 248 k-points, spin-polarised): 2.4 min on 16 vCPUs (Intel Xeon).", "Together these used 49 vCPU-hours."]}}